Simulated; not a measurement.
{"formula": "Cs2YGaI6", "space_group": "Fm-3m", "property": "orbital make-up of the electronic states", "method": {"name": "r²SCAN+rVV10, with Löwdin's projections of the states", "program": "our DFT code", "known_error": "In our tests on 61 crystals, our DFT code and VASP agreed within 0.05 eV on a centre and 1 point on a share nine times in ten, but another choice of orbitals often changes a share by 10 to 60% of itself, and typically moves a centre by 0.1 eV, or by 0.3 for an early metal's d and 0.7 for a metal's p."}, "notes": ["Our DFT code projects the states on free atoms' orbitals, made orthogonal by Löwdin's method, and our own script averages over energy, so counts and shares are approximate.", "A shell's centre is the mean energy of the middle 80% of its filled states, over all its element's atoms, and its marks are the means around their 10% and 90% points. Its count includes its share of the bonds, so a formally empty shell has one too.", "Energies are from the valence-band top, and states are counted down to −17 eV. A shell may have gaps between its marks, so its centre is a mean and needn't be a level. Weight in a distant band can pull a mark far out, and the centre too.", "The shares of the highest filled and the lowest empty state are means over any states that are degenerate with them. Those within 0.3 eV can differ, since a flatter band nearby can outweigh that state.", "The rest of the states lies in shells that aren't named, such as most elements' outer s, or in no orbital, as between the atoms. Most metals' empty p shells aren't projected on, so their neighbours' counts and shares take in part of that weight.", "The empty d shell of Cs isn't projected on, so the other atoms' shares take in part of that weight.", "The d shell of Y is wide enough to take in part of the neighbours' states, so its weight in the filled states can be too high.", "These states are calculated without spin–orbit coupling, which would split Cs 5p and I 5p.", "The remaining notes are on the crystal's structure and ground state.", "The gap of a halide in r²SCAN+rVV10 is typically 25 to 35% too narrow, by our tests."], "structure": {"cell": {"a": 12.218}, "sites": [["Cs", "8c", 0.25, 0.25, 0.25], ["Y", "4a", 0, 0, 0], ["Ga", "4b", 0.5, 0.5, 0.5], ["I", "24e", 0.2454, 0, 0]], "relaxed_in": "r²SCAN+rVV10", "starting_structure": "a calculated one from the Alexandria database"}, "values": {"filled_shells": {"Cs 5p": {"electrons_per_atom": 6.0, "centre_eV": -8.31, "lower_mark_eV": -8.3, "upper_mark_eV": -8.3}, "Y 4d": {"electrons_per_atom": 1.8, "centre_eV": null, "lower_mark_eV": null, "upper_mark_eV": -1.2}, "Ga 4s": {"electrons_per_atom": 1.9, "centre_eV": -3.3, "lower_mark_eV": -5.9, "upper_mark_eV": -0.2}, "Ga 4p": {"electrons_per_atom": 1.2, "centre_eV": null, "lower_mark_eV": null, "upper_mark_eV": -2.3}, "I 5p": {"electrons_per_atom": 5.4, "centre_eV": -1.96, "lower_mark_eV": -3.2, "upper_mark_eV": -1.0}}, "shares_within_0.3_eV_of_the_valence_band_top_percent": {"I 5p": 51, "Ga 4s": 38, "Y 4d": 5, "the rest": 6}, "shares_within_0.3_eV_of_the_conduction_band_bottom_percent": {"Y 4d": 74, "I 5p": 8, "Ga 4p": 7, "the rest": 11}, "shares_of_the_highest_filled_state_percent": {"I 5p": 55, "Ga 4s": 40, "the rest": 5}, "shares_of_the_lowest_empty_state_percent": {"Y 4d": 58, "Ga 4p": 23, "I 5p": 4, "the rest": 15}}, "ground_state": {"method": "r²SCAN+rVV10", "program": "our DFT code", "energy_above_hull_meV_per_atom": 57, "magnetic_order": "none"}, "notes_on_the_results": {"notes": ["Part of Y 4d lies far down, among the s bands, which pull its lower mark down to −10.7 eV, and can pull its centre too, which comes out at −3.13 eV, so neither is given as a value.", "Part of Ga 4p lies far down, among the s bands, which pull its lower mark down to −12.1 eV, and can pull its centre too, which comes out at −4.84 eV, so neither is given as a value.", "The highest energy at which Cs 5p holds most of the states is −8.24 eV, and the next band begins 2.60 eV above that."]}, "run_times": {"this_property": ["Our DFT code, r²SCAN+rVV10 single point with density of states (10 atoms, 4×4×4 k-mesh, 8×8×8 k-mesh for the density of states): 11 s on 16 vCPUs (AMD EPYC)."]}}